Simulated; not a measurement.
{"formula": "LaAgAu2", "space_group": "Pmmn", "property": "relaxed structure and formation energy", "method": {"name": "r²SCAN", "program": "dft", "known_error": "On alloys and other crystals with few anions or none in our tests, it missed measured formation enthalpies by 0.05 eV per atom and volumes by 1.5% on average. Its competing phases and elements may have used any of our builds. Put on one zero, their energies agreed within 0.13 meV per atom in nine of ten, but about one magnetic run in fifty ended in another state."}, "notes": ["A learned potential took the relaxation's first steps, and DFT finished it. No distortion of lower symmetry was looked for, except any that an order of spins or orbitals brings, so the crystal may be unstable against one.", "The values with spin–orbit coupling rest on a further run, with no atom moved. All the others leave it out.", "The hull is built from a list of measured and predicted phases of these elements, in the same method. Most of those were relaxed by a learned potential and then loosely by DFT, which in a few left the potential's cell as it was.", "In our tests the cohesive energies of 22 transition metals missed by 0.4 eV per atom on average, and a compound carries its elements' errors in proportion.", "The states at the Fermi level are averaged over about 0.1 eV.", "The formation energy is relative to double hcp La, fcc Ag and fcc Au."], "values": {"formation_energy_eV_per_atom": -0.632, "energy_above_hull_meV_per_atom": 31, "cohesive_energy_eV_per_atom": 4.04, "band_gap_eV": 0.0, "states_at_fermi_level_per_eV_per_atom": 0.42, "unenhanced_sommerfeld_coefficient_mJ_per_K2_per_mol_of_atoms": 1.0, "density_g_per_cm3": 11.7, "volume_Å3_per_atom": 22.73, "magnetic_order": "none", "formation_energy_with_spin_orbit_eV_per_atom": -0.627, "band_gap_with_spin_orbit_eV": 0.0, "states_at_fermi_level_with_spin_orbit_per_eV_per_atom": 0.42, "dimensions_of_bonding": 3, "is_polar": false, "nearest_neighbours_Å": {"Ag–Au": 2.9, "La–Au": 3.11}, "neighbours": {"La": "8 Au (2 at 3.11, 4 at 3.15 and 2 at 3.16 Å) and 4 Ag (2 at 3.40 and 2 at 3.54 Å)", "Ag": "8 Au (4 at 2.90, 2 at 2.95 and 2 at 3.67 Å) and 4 La (2 at 3.40 and 2 at 3.54 Å)", "Au": "4 Ag (2 at 2.90, 1 at 2.95 and 1 at 3.67 Å), 4 La (1 at 3.11, 2 at 3.15 and 1 at 3.16 Å) and 3 Au (2 at 3.14 and 1 at 3.21 Å)"}, "lowest_mixture_of_other_formulas": [{"formula": "LaAu2", "space_group": "P6/mmm", "share_of_atoms": 0.75, "formation_energy_eV_per_atom": -0.885, "structure_is_by_analogy": true}, {"formula": "Ag", "share_of_atoms": 0.25}], "energy_above_that_mixture_meV_per_atom": 31}, "structure": {"origin_choice": 2, "cell": {"a": 4.806, "b": 7.023, "c": 5.387}, "sites": [["La", "2a", 0.25, 0.25, 0.1795], ["Ag", "2b", 0.25, 0.75, 0.2673], ["Au", "4e", 0.25, 0.4785, 0.6853]], "relaxed_in": "r²SCAN", "before_relaxation": {"source": "a calculated one from the Open Quantum Materials Database", "space_group": "Pmmn", "origin_choice": 2, "cell": {"a": 5.159, "b": 6.91, "c": 5.117}, "sites": [["La", "2a", 0.25, 0.25, 0.1916], ["Ag", "2b", 0.25, 0.75, 0.215], ["Au", "4e", 0.25, 0.5108, 0.6938]]}}, "notes_on_the_results": {"notes": ["Another structure of this formula, one from OQMD in space group Pmmn too, with much the same sites, lies 7 meV per atom above the crystal.", "No lower state came from starting with parallel or opposed spins."]}, "run_times": {"relaxation_and_ground_state": ["The learned potential PET-MAD, first guess at the structure, which DFT may not use (8 atoms): 11 s on 4 vCPUs (AMD EPYC).", "r²SCAN single point, 8 runs (8 atoms): from 9 s (180 k-points, light settings) to 39 s (180 k-points, spin-polarised, light settings) on 4 vCPUs, summing to 2.5 min.", "r²SCAN single point, 4 runs (16 atoms, 96 k-points, spin-polarised, light settings): 12 to 16 s each on 16 vCPUs (AMD EPYC), summing to 57 s.", "r²SCAN relaxation, 2 runs (8 atoms): 12 s (200 k-points, 6 steps) and 17 s (216 k-points, 10 steps) on 16 vCPUs (AMD EPYC).", "r²SCAN single point with band energies (8 atoms, 240 k-points, bands at 220 k-points): 9 s on 16 vCPUs (AMD EPYC).", "r²SCAN single point with density of states (8 atoms, 96 k-points, 768-point k-mesh for the density of states): 27 s on 4 vCPUs (Intel Xeon).", "r²SCAN+SOC single point with density of states (8 atoms, 96 k-points, 768-point k-mesh for the density of states): 29 s on 16 vCPUs (AMD EPYC).", "Together these used 46 vCPU-minutes."]}}